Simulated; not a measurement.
{"step": "N2H4* → 2 NH2*", "face": "Mo(110)", "about": "Part of a network of reactions for the thermal atomic layer deposition of Mo on itself. The slab was cut from the crystal at rev-vdW-DF2's lattice (a = 3.149 Å), and is 6.7 Å thick, with its lowest 50% of atoms held. In rev-vdW-DF2's tests of this slab with Cl, CO and an adatom, a finer k-mesh than the energies' moved an energy of adsorption by up to 0.03 eV (1.5%), a wider cell (where the site was the same) by 0.02 eV (0.8%), and more held layers by 0.02 eV (0.9%), where the percentages are of those energies' mean size. ", "method": "Plane-wave PAW DFT in our DFT code. rev-vdW-DF2 made the structures and vibrations, from starts that learned potentials proposed, and r²SCAN+rVV10, optB88-vdW and RPBE are single points on those structures. optB88-vdW is close kin to rev-vdW-DF2, so their agreement shows little, and RPBE has no dispersion, so it binds large fragments too weakly. A star marks what is adsorbed. Each fragment is alone in its cell on a clean face, where a film that grows is crowded and rough. Energies are electronic, with no zero-point energy unless they say so. The slab is Mo64, with its lowest 32 atoms held, in a cell of 1.12 nm² by 22.5 Å, with a dipole correction. Its k-mesh is 2×2 shifted for structures and 3×3 for energies, which are extrapolated from a Gaussian smearing of 0.2 eV. Each energy had a search for lower electronic states. rev-vdW-DF2's also tested for a magnet, and the other methods have spin only where it found one. Wavenumbers are with the slab held still, so by the reduced mass the stretch of a bond to one of its atoms is too low, by up to about half where that atom is much the lighter. Reactants and products are each at their lowest found, and apart, from runs that aren't among those timed here. Free molecules and solids were relaxed in rev-vdW-DF2 too, in cells and meshes of their own, and each method has one cutoff for them and the slab. Atoms count as bonded within 1.22 times the sum of their covalent radii plus 0.1 Å, and hollows of different stacking aren't told apart.", "search": "The learned potential PET-MAD began 18 scans and 40 guesses with the bonds half made, and refined the lowest, which it also tried at 24 other places. Another learned potential climbed from 32 copies of the lowest tops. DFT tried 2 of the lowest paths, and a lower one may exist. Moves between sites and conformers are taken to be faster than the step. One calculator jumped between all these structures, which is the likely cause of any warning on its trajectory's energy.", "known_errors": ["Against 15 barriers of small molecules on Ru, Rh, Ir and NiAl, derived from measurements (three are those of functionals that match molecular beams, one of them RPBE), the mean absolute error was 0.41 eV (46% of the mean size) in rev-vdW-DF2, 0.50 (55%) in r²SCAN+rVV10, 0.35 (39%) in optB88-vdW and 0.16 (18%) in RPBE. On average rev-vdW-DF2 put the 7 from the gas 0.56 eV (77%) too low, the 5 splittings on the surface 0.29 eV (31%) too low and the 3 recombinations 0.28 eV (22%) too high. In rev-vdW-DF2, 29 differences between them of over 0.2 eV (0.87 on average) were 58% off, and 86% had the right sign. So rev-vdW-DF2 missed our pass mark (0.2 eV and 25%, with differences under 50% off and 85% right in sign). RPBE met it. Trends between faces are barely tested. No measured case had a halogen, a precursor or a large ligand, or was on Mo or a silicide.", "A random 162 steps were searched again on PET-MAD alone, about three times as hard and from another seed. In rev-vdW-DF2 its top was over 0.1 eV lower (about 14% of a typical barrier) in 24, and that much higher in 11. Only 10 of the lower ones were converged saddles that lead to the products, and those were at most 0.5 eV lower.", "As a test of the program alone, VASP made r²SCAN+rVV10 single points on the same structures for 1099 steps of smaller fragments without spin. Its barriers differed from our DFT code's by a mean 0.004 eV (0.6% of their mean size), and by at most 0.03."], "outcome": "The top is a saddle that was converged on DFT's forces, with a negative curvature along its mode. DFT relaxations from its two sides gave the structures before and after it. Those could stop at 0.05 eV/Å, so either may be a shelf and no true minimum.", "top_above_the_reactants_eV": {"rev-vdW-DF2": 0.28, "r²SCAN+rVV10": 0.39, "optB88-vdW": 0.24, "RPBE": 0.27, "range": "0.15 eV, 51% of their mean size (0.15 eV without RPBE)"}, "top_above_the_free_molecule_eV": {"rev-vdW-DF2": -1.45, "r²SCAN+rVV10": -1.49, "optB88-vdW": -1.47, "RPBE": -0.64, "range": "0.85 eV, 67% of their mean size (0.04 eV without RPBE)", "signs": "agree"}, "reaction_energy_eV": {"rev-vdW-DF2": -2.65, "r²SCAN+rVV10": -2.78, "optB88-vdW": -2.7, "RPBE": -2.57, "range": "0.21 eV, 8% of their mean size (0.13 eV without RPBE)", "signs": "agree"}, "rates": {"about": "By transition-state theory, at kT/h over the highest in free energy of the top and the two sides, with no tunnelling, diffusion or count of equivalent paths. Where two fragments meet, a constant is per site, and is to be multiplied by both coverages. The adsorbate's atoms vibrate harmonically on a rigid slab, with imaginary modes and those under 50 cm⁻¹ raised to that, which understates the entropy of what is loosely bound.", "°C": [200, 300, 400], "forward": {"rev-vdW-DF2_zero_point_change_to_the_top_eV": -0.1, "rev-vdW-DF2_prefactor_over_the_top_at_300_°C_per_s": "1.5e+13", "log10_rate_constant_per_s": {"rev-vdW-DF2": [11.2, 11.6, 11.9], "r²SCAN+rVV10": [10.0, 10.7, 11.1], "optB88-vdW": [11.6, 12.0, 12.2], "RPBE": [11.3, 11.7, 12.0], "range": [1.6, 1.3, 1.1], "range_without_RPBE": [1.6, 1.3, 1.1]}}, "backward": {"rev-vdW-DF2_zero_point_change_to_the_top_eV": 0.0, "rev-vdW-DF2_prefactor_over_the_top_at_300_°C_per_s": "1.6e+13", "log10_rate_constant_per_s": {"rev-vdW-DF2": [-18.0, -12.5, -8.7], "r²SCAN+rVV10": [-20.5, -14.6, -10.5], "optB88-vdW": [-18.1, -12.6, -8.8], "RPBE": [-17.0, -11.7, -8.0], "range": [3.5, 2.9, 2.5], "range_without_RPBE": [2.5, 2.1, 1.8]}}, "from_the_gas": {"about": "Of an ideal gas that is trapped at every collision, and then either leaves or takes this step, on 15 sites a nm².", "collisions_per_site_and_s_at_10_Pa": [14000.0, 13000.0, 12000.0], "log10_chance_per_collision": {"rev-vdW-DF2": [0.0, 0.0, 0.0], "r²SCAN+rVV10": [0.0, 0.0, 0.0], "optB88-vdW": [0.0, 0.0, 0.0], "RPBE": [0.0, 0.0, 0.0], "range": [0.0, 0.0, 0.0], "range_without_RPBE": [0.0, 0.0, 0.0]}}}, "in_rev-vdW-DF2": {"apart": {"N2H4*": "N to 1 Mo (×2)", "NH2*": "N to 2 Mo"}, "along_the_path": {"before": {"eV_against_the_top_on_the_structures_mesh": -0.28, "parting_N1–N4_Å": 1.47, "bonded": "N to 1 Mo (×2)"}, "top": {"eV_against_the_top_on_the_structures_mesh": 0.0, "parting_N1–N4_Å": 1.79, "bonded": "N to 1 Mo (×2)"}, "after": {"eV_against_the_top_on_the_structures_mesh": -2.95, "parting_N1–N4_Å": 5.45, "bonded": "N to 2 Mo (×2)"}}, "at_the_top": {"bonds_to_the_slab_Å": {"N1–Mo(s)": [2.17], "N4–Mo(s)": [2.17]}, "own_bonds_Å": {"N1–H2": 1.03, "N1–H3": 1.03, "N1–N4": 1.79, "N4–H5": 1.03, "N4–H6": 1.03}, "bader_charge_e": -0.21, "bader_charges_e": {"N1": -0.85, "H2": 0.37, "H3": 0.37, "N4": -0.85, "H5": 0.37, "H6": 0.37}, "work_function_eV": {"clean": 4.84, "with_it": 3.89}, "d_band_centre_of_the_bonded_atoms_when_clean_eV": -0.21, "largest_move_of_a_slab_atom_Å": 0.13, "wavenumbers_cm-1": "548i 104 116 153 385 391 496 501 831 909 913 930 1435 1463 3294 3299 3407 3408", "structure_Å": "N1 0.00 0.00 2.22; H2 0.29 0.79 2.81; H3 0.19 -0.88 2.71; N4 -1.79 0.05 2.22; H5 -2.08 -0.74 2.81; H6 -1.98 0.93 2.71; Mo(s) 0.51 -0.01 0.11; Mo(s) -2.30 0.05 0.11"}}, "notes": ["No barrier was sought between the gas and its adsorbed state."], "run_times": ["a search for a fragment's poses with the learned potential PET-MAD (70 atoms): 176 s on 16 vCPUs (AMD EPYC).", "a search for a step's saddles with the learned potential PET-MAD (70 atoms): 758 s on 16 vCPUs (AMD EPYC).", "rev-vdW-DF2 search for a saddle and its ends in our DFT code, with the learned potential PET-MAD choosing the steps (70 atoms): 694 s on 16 vCPUs (AMD EPYC).", "rev-vdW-DF2 relaxation of a slab in our DFT code (64 atoms): 29 s on 16 vCPUs (AMD EPYC).", "rev-vdW-DF2 single point on a slab in our DFT code, with a search for lower electronic states, 3 runs (64 to 70 atoms): 19 to 299 s each on 16 vCPUs (AMD EPYC).", "r²SCAN+rVV10 single point on a slab in our DFT code, with a search for lower electronic states, 2 runs (64 to 70 atoms): 123 to 176 s each on 16 vCPUs (AMD EPYC).", "optB88-vdW single point on a slab in our DFT code, with a search for lower electronic states, 2 runs (64 to 70 atoms): 37 to 83 s each on 16 vCPUs (AMD EPYC).", "RPBE single point on a slab in our DFT code, with a search for lower electronic states, 2 runs (64 to 70 atoms): 32 to 50 s each on 16 vCPUs (AMD EPYC).", "searches for saddles and their ends with a learned potential, and not DFT (70 atoms): 8 s on one shared H100.", "rev-vdW-DF2 force constants of an adsorbate by finite differences in our DFT code (70 atoms): 573 s on 16 vCPUs (AMD EPYC)."]}